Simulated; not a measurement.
{"formula": "Ga4SnO8", "space_group": "C2/m", "property": "Seebeck coefficient against doping and temperature", "of": {"carriers": "electrons"}, "method": {"name": "Boltzmann equation at a constant relaxation time, on r²SCAN's bands with spin–orbit coupling", "program": "The DFT code and BoltzTraP2 26.3.1"}, "notes": ["BoltzTraP2 interpolated the bands from 212 k-points that symmetry leaves distinct, and misses further points near the edges by about 1 meV.", "Each mass is that of one parabolic band with as many electrons and the same conductivity or Seebeck coefficient.", "The values without an axis are for grains of all orientations side by side. In so low a symmetry the axes are the conductivity's principal ones, which are found anew at each doping and temperature.", "While one sign of carrier conducts, the coefficient depends on how the relaxation time changes with energy, and not on its length. The second set of values has scattering in proportion to the density of states, which in doped crystals missed measurements by more, nearly always falling short, and sometimes had the wrong sign.", "The highest power factor is sought among the dopings of 10¹⁷ to 10²¹ per cm³ that give the coefficient the carriers' own sign, and leave the Fermi level within 0.5 eV of the gap.", "Doping only moves the Fermi level in the static crystal's bands, which is crude at 10²¹ per cm³. Phonon drag and polarons are left out, and whether the crystal can be so doped or so heated isn't calculated.", "The remaining notes are on the crystal's structure and ground state.", "The gap in r²SCAN is typically 20 to 30% too narrow, by our tests."], "caution": "Some of these results are doubtful; see the notes after them.", "values": {"net_doping_per_cm3": [1e+18, 1e+19, 1e+20, 1e+21], "seebeck_coefficient_microvolt_per_K": {"300 K": [-330, -149, -40, null], "600 K": [-420, -228, -78, null], "900 K": [-473, -279, -111, null]}, "seebeck_coefficient_with_scattering_by_density_of_states_microvolt_per_K": {"300 K": [-281, -111, -23, null], "600 K": [-370, -182, -47, null], "900 K": [-422, -229, -72, null]}, "seebeck_coefficient_by_axis_microvolt_per_K": {"best conducting": {"300 K": [-330, -149, -40, null], "600 K": [-420, -228, -78, null], "900 K": [-474, -279, -112, null]}, "second": {"300 K": [-329, -148, -40, null], "600 K": [-419, -228, -78, null], "900 K": [-473, -278, -111, null]}, "third": {"300 K": [-330, -148, -40, null], "600 K": [-419, -228, -78, null], "900 K": [-473, -279, -111, null]}}, "conductivity_over_relaxation_time_1e18_per_ohm_m_s": {"300 K": [0.099, 0.98, 8.9, null], "600 K": [0.096, 0.95, 8.8, null], "900 K": [0.093, 0.92, 8.6, null]}, "conductivity_over_relaxation_time_by_axis_1e18_per_ohm_m_s": {"best conducting": {"300 K": [0.11, 1.0, 9.5, null], "600 K": [0.1, 1.0, 9.4, null], "900 K": [0.099, 0.98, 9.2, null]}, "second": {"300 K": [0.1, 1.0, 9.1, null], "600 K": [0.098, 0.97, 9.0, null], "900 K": [0.095, 0.94, 8.8, null]}, "third": {"300 K": [0.091, 0.89, 8.1, null], "600 K": [0.088, 0.87, 8.0, null], "900 K": [0.085, 0.84, 7.9, null]}}, "fermi_level_above_the_conduction_band_bottom_eV": {"300 K": [-0.03, 0.05, 0.26, null], "600 K": [-0.12, 0.01, 0.25, null], "900 K": [-0.23, -0.04, 0.24, null]}, "conductivity_mass_in_electron_masses": {"300 K": [0.28, 0.29, 0.32, null], "600 K": [0.29, 0.3, 0.32, null], "900 K": [0.3, 0.31, 0.33, null]}, "seebeck_mass_in_electron_masses": {"300 K": [0.28, 0.28, 0.29, null], "600 K": [0.28, 0.28, 0.29, null], "900 K": [0.29, 0.29, 0.29, null]}, "highest_power_factor_over_relaxation_time_1e10_W_per_m_K2_s": {"300 K": 2.2, "600 K": 6.0, "900 K": 11}, "doping_at_that_power_factor_per_cm3": {"300 K": 1e+19, "600 K": 4e+19, "900 K": 7e+19}, "seebeck_coefficient_at_that_power_factor_microvolt_per_K": {"300 K": -133, "600 K": -133, "900 K": -135}, "gap_of_these_bands_eV": 2.91}, "structure": {"cell": {"a": 12.133, "b": 3.093, "c": 9.591, "beta": 123.43}, "sites": [["Ga", "4i", 0.2395, 0, 0.6335], ["Ga", "4i", 0.4649, 0, 0.2932], ["Sn", "2a", 0, 0, 0], ["O", "4i", 0.1037, 0, 0.6827], ["O", "4i", 0.172, 0, 0.2278], ["O", "4i", 0.3543, 0, 0.54], ["O", "4i", 0.4372, 0, 0.0834]], "relaxed_in": "r²SCAN", "starting_structure": "a calculated one from the Open Quantum Materials Database"}, "ground_state": {"method": "r²SCAN", "program": "dft", "energy_above_hull_meV_per_atom": 10, "magnetic_order": "none"}, "notes_on_the_results": {"notes": ["The bands have a gap of 2.91 eV, against a gap of 2.91 eV without spin–orbit coupling.", "Within 0.3 eV of their bottom, the conduction bands have minima at Γ (one valley).", "A null Seebeck coefficient at one doping is where the Fermi level would lie over 0.5 eV beyond the gap, which wasn't calculated."], "on_the_method": {"known_error": "In our only tests with gaps over 1 eV in r²SCAN, on three oxides and TiCoSb, whose gaps reach 2.2 eV, it fell short of all 14 measured coefficients, typically by a third."}}, "run_times": {"this_property": ["r²SCAN+SOC single point with band energies, 3 runs (13 atoms, 81 k-points): from 15 s (bands at 69 k-points) to 24 s (bands at 127 k-points) on 16 vCPUs (AMD EPYC), summing to 55 s.", "BoltzTraP2, band interpolation and Boltzmann transport (13 atoms, 10 bands, 212 irreducible k-points): 6 s on 4 vCPUs (AMD EPYC).", "BoltzTraP2, band interpolation and search for valleys (13 atoms, 10 bands, 212 irreducible k-points): 4 s on 4 vCPUs (AMD EPYC).", "Together these used 15 vCPU-minutes."]}}